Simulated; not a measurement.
{"material": "amorphous Ti₅₈Nb₁₉Al₁₄La₉ oxide", "family": "amorphous high-κ oxides", "design": {"base": "Ti", "second": "Nb", "second_percent": 19, "third": "Al", "third_percent": 14, "fourth": "La", "fourth_percent": 9, "nitrogen": 0}, "nominal_atomic_percent": {"Al": 4.7, "La": 3.02, "Nb": 6.38, "O": 66.44, "Ti": 19.46}, "method": "One cell of this glass, which learned potentials quenched from the melt and DFT then relaxed. One cell's values scatter about the glass's. Springs kept the hot anions from pairing. So fast a quench leaves more disorder than a real glass has, and the composition may really crystallise or unmix. VASP then calculated the cells in r²SCAN+rVV10 at one k-point, without spin. A cell counts as relaxed if no force is over 0.15 eV/Å. A learned potential proposes how the ions follow a strain or a field, and directions in which it slides are pinned. That can leave one cell's modulus a fifth too high. The moduli are Voigt's averages, an upper bound. Neighbours are counted within 1.32 times the cation's usual distance to its three nearest anions, and their means are over the cations. The mean bond length averages each kind of bond's median. The formation energy is from the elements' crystals and molecules, whose runs had their own cutoff and k-meshes, with no correction. The electrons' responses are plain r²SCAN's. The spectrum is of independent electrons on a finer mesh, with the empty bands raised by HSE06's shift. Tauc's line is fitted where α is 30,000 to 200,000 per cm, and no gap is given where it ends well below the cells' lowest transitions. The index is at 633 nm, from ε∞ in a finite field, with that spectrum's dispersion.", "check_against_measurements": {"summary": "Against measurements on dense films and bulk glasses of oxides and oxynitrides, this method's mean error, and its root-mean-square error in a change, were: density 1% low and 5% (45 cases); Young's modulus 18% low and 21% (29 cases); index 1% high and 3% (34 cases); dielectric constant κ 3% low and 37% (76 cases); Tauc gap 13% low and 23% (31 cases, and 1 with no value). Over amorphous materials of all sorts, they were 1% high and 2% for 50 bond lengths, and 1% high and 13% for 53 coordination numbers. No formation energy or thermal conductivity was compared.", "properties": {"density": {"bar": "met", "least_change_taken_as_resolved": "12%"}, "Young's modulus": {"bar": "missed, with an error in a change of 21% (23% among films), against a bar of 11% and 64% for predicting no change", "least_change_taken_as_resolved": "26%"}, "refractive index": {"bar": "missed, with an error in a change of 4.1% among films, against a bar of 3.5% and 19% for predicting no change", "least_change_taken_as_resolved": "7%"}, "dielectric constant κ": {"bar": "missed, with an error in a change of 37% (45% among films), against a bar of 15% and 90% for predicting no change", "least_change_taken_as_resolved": "57%"}, "Tauc gap": {"bar": "missed, with an error in a change of 23%, against a bar of 9% and 39% for predicting no change", "least_change_taken_as_resolved": "26%"}, "mean bond length": {"bar": "missed, with an error in a change of 2.7% among films, against a bar of 2% and 22% for predicting no change", "least_change_taken_as_resolved": "4%"}, "mean coordination number": {"bar": "missed, with an error in a change of 13% (15% among films), against a bar of 10% and 69% for predicting no change", "least_change_taken_as_resolved": "17%"}}}, "atoms_in_the_cell": {"Al": 5, "La": 3, "Nb": 6, "O": 65, "Ti": 19}, "density_g_per_cm3": 4.284, "youngs_modulus_gpa": 101.903, "mean_coordination": 5.788, "mean_bond_length_angstrom": 2.005, "formation_energy_ev_per_atom": -3.236, "bulk_modulus_gpa": 101.973, "shear_modulus_gpa": 38.21, "failures": [], "structure_from_the_learned_potential": {"cubic_cell_side_angstrom": 10.567, "positions_angstrom": {"Al": [[7.159, 10.565, 10.115], [9.929, 9.009, 8.971], [3.422, 7.117, 2.35], [3.566, 1.878, 2.549], [7.762, 7.722, 0.578]], "La": [[0.447, 8.237, 1.434], [4.489, 1.655, 6.042], [4.387, 2.695, 9.729]], "Nb": [[5.833, 6.653, 4.116], [1.064, 1.724, 7.828], [8.553, 1.261, 5.063], [2.636, 4.433, 6.85], [5.385, 9.31, 7.326], [8.714, 8.439, 5.664]], "O": [[5.169, 4.708, 0.025], [5.731, 0.95, 0.223], [3.54, 3.786, 5.456], [2.814, 6.601, 0.696], [2.225, 3.612, 10.49], [8.974, 7.464, 9.845], [0.052, 7.708, 5.278], [10.327, 2.739, 1.178], [1.802, 5.95, 5.914], [3.647, 9.267, 10.065], [3.645, 8.931, 2.139], [8.748, 8.608, 1.779], [8.254, 3.456, 5.294], [7.131, 1.132, 6.342], [1.772, 7.118, 3.028], [5.748, 2.608, 7.884], [0.373, 0.332, 0.861], [9.72, 8.22, 7.416], [5.063, 9.799, 5.458], [0.28, 5.781, 0.687], [9.873, 5.722, 7.664], [7.996, 9.832, 4.3], [7.56, 6.019, 1.151], [4.944, 2.909, 2.176], [4.06, 4.871, 8.063], [9.462, 2.009, 6.963], [3.354, 0.94, 1.031], [2.169, 9.451, 4.602], [6.489, 8.035, 3.029], [4.142, 7.575, 4.177], [3.723, 0.923, 3.968], [7.925, 6.871, 4.825], [1.193, 4.44, 3.623], [8.045, 4.075, 7.805], [3.803, 10.376, 7.625], [2.223, 0.931, 9.396], [6.526, 9.023, 0.452], [5.671, 10.526, 2.523], [2.882, 2.598, 7.737], [1.878, 8.487, 7.239], [8.0, 0.621, 1.363], [6.66, 4.975, 3.591], [0.945, 8.634, 9.749], [9.947, 5.163, 5.302], [9.148, 3.937, 2.84], [10.203, 1.845, 4.228], [9.749, 6.261, 2.964], [8.925, 10.123, 9.829], [5.646, 6.082, 5.966], [0.042, 2.056, 9.452], [0.506, 10.375, 7.991], [4.619, 7.733, 7.941], [1.641, 0.944, 6.125], [4.778, 5.965, 2.467], [8.998, 4.485, 10.104], [7.183, 8.581, 6.669], [7.879, 1.71, 9.54], [7.343, 1.714, 3.667], [1.691, 5.944, 8.521], [1.892, 2.294, 2.339], [9.796, 10.212, 5.662], [7.271, 3.343, 1.283], [6.824, 6.237, 8.752], [0.82, 3.583, 7.036], [6.368, 10.21, 8.561]], "Ti": [[1.014, 9.795, 6.028], [0.308, 2.995, 3.029], [8.579, 5.757, 8.935], [9.212, 4.97, 1.255], [3.847, 9.551, 4.024], [1.491, 1.798, 0.476], [7.336, 9.596, 2.586], [2.348, 9.632, 8.862], [0.66, 6.146, 4.092], [9.431, 1.269, 0.182], [8.462, 5.013, 4.183], [5.381, 6.095, 7.729], [7.52, 2.275, 7.864], [9.528, 3.97, 6.665], [1.845, 5.444, 10.339], [5.944, 4.714, 1.539], [4.59, 10.031, 0.863], [0.79, 6.951, 7.151], [6.585, 1.839, 1.985]]}}, "structure_relaxed_by_dft": {"cubic_cell_side_angstrom": 10.583, "positions_angstrom": {"Al": [[7.17, 0.014, 10.115], [10.002, 9.087, 8.948], [3.417, 7.141, 2.386], [3.561, 1.874, 2.56], [7.748, 7.759, 0.541]], "La": [[0.44, 8.264, 1.383], [4.413, 1.641, 6.082], [4.375, 2.723, 9.769]], "Nb": [[5.846, 6.663, 4.137], [1.05, 1.744, 7.859], [8.594, 1.233, 5.063], [2.628, 4.45, 6.872], [5.447, 9.307, 7.32], [8.76, 8.43, 5.676]], "O": [[5.105, 4.737, 0.061], [5.738, 0.961, 0.215], [3.505, 3.781, 5.467], [2.806, 6.615, 0.739], [2.191, 3.611, 10.539], [8.988, 7.437, 9.869], [0.023, 7.692, 5.299], [10.342, 2.599, 1.209], [1.777, 5.951, 5.934], [3.673, 9.281, 10.093], [3.7, 8.946, 2.16], [8.725, 8.632, 1.763], [8.24, 3.477, 5.297], [7.16, 1.154, 6.309], [1.756, 7.203, 3.046], [5.738, 2.587, 7.906], [0.403, 0.25, 0.803], [9.722, 8.236, 7.437], [5.092, 9.828, 5.475], [0.283, 5.808, 0.687], [9.853, 5.723, 7.611], [8.064, 9.83, 4.317], [7.516, 6.082, 1.166], [4.938, 2.909, 2.198], [4.064, 4.897, 8.075], [9.487, 2.008, 6.957], [3.362, 0.944, 1.036], [2.208, 9.463, 4.649], [6.498, 8.085, 3.098], [4.141, 7.575, 4.208], [3.747, 0.906, 3.965], [7.958, 6.847, 4.86], [1.225, 4.51, 3.496], [8.069, 4.04, 7.833], [3.799, 10.344, 7.635], [2.228, 0.922, 9.403], [6.513, 9.055, 0.423], [5.699, 10.556, 2.521], [2.87, 2.628, 7.788], [1.87, 8.49, 7.236], [7.994, 0.611, 1.314], [6.677, 4.99, 3.587], [0.969, 8.618, 9.723], [10.011, 5.096, 5.244], [9.165, 3.984, 2.779], [10.231, 1.929, 4.277], [9.75, 6.316, 2.964], [8.929, 10.11, 9.828], [5.663, 6.07, 5.977], [0.037, 2.053, 9.467], [0.502, 10.393, 7.996], [4.648, 7.749, 7.96], [1.675, 0.965, 6.164], [4.776, 5.987, 2.508], [9.012, 4.524, 10.156], [7.186, 8.557, 6.674], [7.914, 1.706, 9.547], [7.449, 1.667, 3.603], [1.671, 5.937, 8.552], [1.876, 2.251, 2.376], [9.843, 10.228, 5.667], [7.232, 3.365, 1.272], [6.827, 6.206, 8.791], [0.815, 3.593, 7.051], [6.39, 10.276, 8.541]], "Ti": [[1.047, 9.82, 6.051], [0.303, 3.033, 3.021], [8.596, 5.76, 8.94], [9.178, 5.107, 1.277], [3.883, 9.562, 4.041], [1.49, 1.734, 0.516], [7.361, 9.631, 2.609], [2.406, 9.657, 8.86], [0.665, 6.17, 4.08], [9.437, 1.257, 0.166], [8.48, 5.026, 4.188], [5.392, 6.106, 7.746], [7.51, 2.264, 7.868], [9.536, 3.958, 6.65], [1.848, 5.444, 10.394], [5.911, 4.722, 1.563], [4.622, 10.042, 0.861], [0.792, 6.945, 7.205], [6.592, 1.849, 1.974]]}}, "run_times": ["melt and quench on the learned potential PET-MAD-S 1.6 (with VASP's single points, to correct its pressure), 6 runs (98 to 102 atoms): 5,882 to 6,219 s each on 4 vCPUs (AMD EPYC).", "r²SCAN+rVV10 relaxation in VASP, 6 runs (98 to 102 atoms): 593 to 1,636 s each on 16 vCPUs (AMD EPYC, Intel Xeon).", "r²SCAN response to a field in VASP, 4 runs (98 to 102 atoms): 2,596 to 3,849 s each on 16 vCPUs (AMD EPYC).", "r²SCAN+rVV10 force constants in VASP, 4 runs (98 to 102 atoms): 612 to 1,543 s each on 16 vCPUs (AMD EPYC, Intel Xeon).", "r²SCAN+rVV10 elastic constants in VASP, 6 runs (98 to 102 atoms): 1,511 to 2,052 s each on 16 vCPUs (AMD EPYC).", "HSE06 levels in VASP, 4 runs (98 to 102 atoms): 196 to 506 s each on 16 vCPUs (AMD EPYC, Intel Xeon).", "r²SCAN optical spectrum in VASP, 4 runs (98 to 102 atoms): 778 to 1,117 s each on 16 vCPUs (AMD EPYC)."]}